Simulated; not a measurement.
{"reaction": "TeH(NMe2) → TeH2 + MeN=CH2", "what": "β-Hydride elimination from NMe2 in (dimethylamido)hydridotellurium, in the gas", "ligands": {"NMe2": "dimethylamido"}, "about": "Each species is calculated as one uncharged molecule in vacuum, in its lowest form found, whatever its form in a real solid, liquid or vapour. Molecules are chosen to fill series, and some have never been made.", "series": ["β-Hydride elimination from NMe2 in MH(NMe2), in the gas", "β-Hydride elimination from X in TeHX, in the gas"], "method": {"program": "The DFT code, in Gaussian basis sets, with all electrons and scalar relativity (X2C).", "structures": "Shapes, conformers and spins were searched with the learned potential OrbMol-v2. The lowest few of each spin were then relaxed in PBE0-D3(BJ), which also gave the harmonic vibrations. That used x2c-TZVPPall on C and H, and the energies' basis on other atoms.", "energies": "Single points on those structures, each with a search for lower electronic states, in x2c-TZVPPall (quadruple zeta from K on) with added diffuse functions, and with no counterpoise correction. Open shells are unrestricted, and so is a singlet where that lowers it. Each species has the spin that is lowest in ωB97M-V, which is the main method. ωB97M(2) is a double hybrid.", "CCSD(T)": "On restricted Hartree–Fock orbitals, in x2c-TZVPPall, plus MP2's change on going to x2c-QZVPPall with added diffuse functions. Hf to Hg instead have cc-pwCVTZ-PP and cc-pwCVQZ-PP, with core potentials. The valence is correlated, with any shells just under it, and the rest is frozen. It isn't extrapolated to a complete basis.", "thermal_terms": "An ideal gas at 1 bar, of rigid rotors with PBE0-D3(BJ)'s unscaled harmonic vibrations. The entropy of modes under about 100 cm⁻¹ is damped by Grimme's formula. Only one conformer counts, so entropies and free energies of floppy molecules are rough. All the methods share these terms, and the spin–orbit shift.", "charges_and_bond_orders": "Intrinsic charges and spin populations come from the DFT code's own form of intrinsic atomic orbitals, and bond orders are Wiberg–Mayer indices in similar orbitals.", "spin_orbit_coupling": "Its shift is that of self-consistent two-component PBE0, in a triple-zeta basis with spin–orbit core potentials on heavy atoms. A light degenerate radical has its first-order lowering instead, and a free F, Cl or Br atom has its hydride's shift plus that lowering (an atom's from the DFT code's built-in PBE atom)."}, "check_against_measurements": "This kind of step is unchecked, as the check had no such case. On 16 measured enthalpies of reductive elimination (of H2, CH4, SiH4 or a halogen, mostly from groups 13 and 14), ωB97M-V is off by a mean of 11 kJ/mol (3.7%), and passes the marks that were set beforehand.", "check_of_the_search": "Of 139 random reactions that were searched again, with 2.5 times the effort and other random starts, 0 of 263 species and 2 of 32 saddles came out over 4 kJ/mol lower. The largest fall in a barrier was 41 kJ/mol (13%). The reaction enthalpies moved by a mean of 0.1 kJ/mol (0.04%). That leaves out 1 whose repeat hadn't ended.", "products_less_reactants": {"enthalpy_at_298_K_kJ_per_mol": {"ωB97M-V": 40.0, "PBE0-D3(BJ)": 49.8, "r²SCAN-D4": 42.2, "ωB97M(2)": 43.4, "CCSD(T)": 38.8}, "agreement": "The 5 values agree on its sign. They span 11 kJ/mol, or 28% of ωB97M-V's.", "its_parts_kJ_per_mol": {"ωB97M-V electronic energy": 57.2, "spin–orbit shift": 0.5, "PBE0-D3(BJ) zero-point energy": -21.8, "heating to 298 K": 4.2}, "PBE0-D3(BJ)_entropy_at_298_K_J_per_mol_K": 158, "ωB97M-V_Gibbs_energy_at_1_bar_kJ_per_mol": {"298 K": -7, "500 K": -39, "700 K": -70}, "D3(BJ)_dispersion's_part_of_PBE0's_value_kJ_per_mol": 10.5}, "barrier": {"path": "One step, in the reactant's spin, in which a hydrogen moves from the ligand's β carbon to the centre, through a four-membered ring. No other mechanism was searched, and one may be faster.", "no_result": "The learned potential OrbMol-v2 found a saddle point, but neither PBE0-D3(BJ) nor ωB97M-V gave one from it that joins these reactants and products. That doesn't show that there is none."}, "species": [{"species": "TeH(NMe2)", "name": "(dimethylamido)hydridotellurium", "formula": "C2H7NTe", "spin": "singlet", "starts_relaxed": {"by the learned potential": 24, "by DFT, until clearly higher": 1}, "in_PBE0-D3(BJ)": {"bonds_to_the_centre": [{"ligand": "H", "count": 1, "distances_Å": {"Te–H": 1.679}, "bond_order": 0.94, "relaxed_force_constant_N_per_m": 244, "ligand's_intrinsic_charge_e": -0.06}, {"ligand": "NMe2", "count": 1, "distances_Å": {"Te–N": 2.016}, "bond_order": 0.92, "relaxed_force_constant_N_per_m": 251, "ligand's_intrinsic_charge_e": -0.26}], "angles_degrees": {"H–Te–N": [97]}, "centre's_charge_e": {"intrinsic": 0.32, "Bader": 0.66}, "dipole_moment_D": 0.98, "highest_filled_level_eV": -6.26, "orbital_gap_eV": 5.22, "zero_point_energy_kJ_per_mol": 232.2, "entropy_at_298_K_J_per_mol_K": 331, "strongest_harmonic_infrared_bands_[cm⁻¹,km/mol]": [[691, 42], [981, 46], [2040, 88], [2967, 142], [3052, 80]], "atoms_Å": "Te 0.000 0.000 0.000; H 0.848 -0.822 -1.194; C -0.851 -2.647 0.946; N -1.376 -1.428 0.366; C -2.282 -1.698 -0.731; H -0.213 -2.416 1.798; H -0.268 -3.249 0.231; H -1.687 -3.261 1.296; H -3.106 -2.320 -0.364; H -2.699 -0.768 -1.115; H -1.803 -2.234 -1.566"}}, {"species": "TeH2", "name": "tellurium dihydride", "formula": "H2Te", "spin": "singlet", "starts_relaxed": {"by the learned potential": 8, "by DFT, until clearly higher": 3}, "in_PBE0-D3(BJ)": {"bonds_to_the_centre": [{"ligand": "H", "count": 2, "distances_Å": {"Te–H": 1.656}, "bond_order": 1.0, "relaxed_force_constant_N_per_m": 276, "ligand's_intrinsic_charge_e": -0.01}], "angles_degrees": {"H–Te–H": [90]}, "centre's_charge_e": {"intrinsic": 0.01, "Bader": 0.42}, "dipole_moment_D": 0.21, "highest_filled_level_eV": -6.61, "orbital_gap_eV": 5.82, "zero_point_energy_kJ_per_mol": 31.2, "entropy_at_298_K_J_per_mol_K": 228, "strongest_harmonic_infrared_bands_[cm⁻¹,km/mol]": [[885, 11], [2166, 65]], "atoms_Å": "Te 0.000 0.000 0.000; H -1.625 -0.121 -0.298; H 0.257 -1.462 -0.734"}}, {"species": "MeN=CH2", "name": "N-methylmethanimine", "formula": "C2H5N", "smiles": "C=NC", "spin": "singlet"}], "run_times": ["search over shapes, conformers and spins, with the learned potential OrbMol-v2, 3 runs (3 to 11 atoms): 14 to 36 s each on 4 vCPUs (AMD EPYC).", "PBE0-D3(BJ) relaxations and vibrations, in the DFT code, 3 runs (3 to 11 atoms): 26 to 138 s each on 4 vCPUs (AMD EPYC).", "single points in four functionals, with PBE0's charges and bond orders, in the DFT code, 3 runs (3 to 11 atoms): 13 to 126 s each on 4 vCPUs (AMD EPYC).", "PBE0 single points without and with spin–orbit coupling, in the DFT code, 3 runs (3 to 11 atoms): 3 to 14 s each on 4 vCPUs (AMD EPYC).", "CCSD(T) in a triple-zeta basis, and MP2 in a quadruple-zeta one, in the DFT code (11 atoms): 26 s on 16 vCPUs (AMD EPYC).", "CCSD(T) in a triple-zeta basis, and MP2 in a quadruple-zeta one, in the DFT code (3 atoms): 4 s on 4 vCPUs (AMD EPYC).", "CCSD(T) in a triple-zeta basis, and MP2 in a quadruple-zeta one, in the DFT code (8 atoms): 6 s on 8 vCPUs (AMD EPYC).", "search for the saddle point, with the learned potential OrbMol-v2 (11 atoms): 164 s on 4 vCPUs (AMD EPYC).", "PBE0-D3(BJ) saddle search and vibrations, in the DFT code (11 atoms): 1,418 s on 4 vCPUs (AMD EPYC).", "ωB97M-V saddle search, relaxations and vibrations, in the DFT code (11 atoms): 963 s on 8 vCPUs (AMD EPYC)."]}